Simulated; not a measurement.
{"formula": "NbV2W", "space_group": "P4/mmm", "property": "magnetic ground state among collinear orders", "method": {"name": "r²SCAN", "program": "dft", "known_error": "On metals of V to Ni other than oxides and halides in our tests, it told rightly whether a magnet has a net moment or is an antiferromagnet in 82 of 96, made strong magnets' net moments 14% too large on average, and gave moments to 13 of 22 that have no magnetic order. Its competing phases and elements may have used any of our builds. Put on one zero, their energies agreed within 0.13 meV per atom in nine of ten, but about one magnetic run in fifty ended in another state."}, "notes": ["The moments are spins alone, and a site's is that within a sphere whose radius is about 0.4 of its atom's shortest bond.", "The values with spin–orbit coupling rest on a further run, with no atom moved and the spins started along c. All the others leave it out.", "Plain r²SCAN's moments in the antiferromagnetic metals that we tested were about right where the measured ones are large, but 1 to 2 μB too high where those are about 2 μB or less. Plain r²SCAN also gives moments, small or large, to many metals that have no magnetic order."], "caution": "Some of these results are doubtful; see the notes after them.", "values": {"magnetic_order": "antiferromagnetic", "kind_of_order_is_decided_in_this_method": false, "net_moment_μB_per_formula_unit": 0.0, "site_moments_μB": {"V": [0.43, -0.43]}, "with_spin_orbit": {"sizes_of_spin_moments_μB": {"V": 0.47}}, "without_it_on_the_same_k_points": {"sizes_of_spin_moments_μB": {"V": 0.45}}, "list_of_orders": [{"order": "the ground state's order (spins opposed in all of the V–V pairs at 3.09 Å)", "energy_meV_per_magnetic_atom": -1.2}, {"order": "no moments", "energy_meV_per_magnetic_atom": 0}]}, "structure": {"cell": {"a": 3.101, "c": 6.271}, "sites": [["Nb", "1a", 0, 0, 0], ["V", "2h", 0.5, 0.5, 0.2605], ["W", "1b", 0, 0, 0.5]], "relaxed_in": "r²SCAN", "starting_structure": "a calculated one from the Alexandria database"}, "ground_state": {"method": "r²SCAN", "program": "dft", "energy_above_hull_meV_per_atom": 80}, "notes_on_the_results": {"notes": ["By their coarse meshes of k-points, the list's energies can be several meV off.", "The magnetic order is undecided, since the lowest states are too close to rank with confidence. The values are for one of them. Spins are parallel out to 3.00 Å, and opposed in all of the V–V pairs at 3.10 Å and in all at 3.27 Å. The spins form (111) layers 1.1 Å apart, two up and two down. DFT often gives a metal weak moments that the real one lacks, so this one's may not be real.", "This is the lowest state found from 14 collinear starts. The list's distances and energies, per V, are from rougher runs with fewer k-points, on the structure relaxed from parallel spins. With the two compared states relaxed and with the full k-points, this state lies 3.2 meV per V below the state without moments."]}}